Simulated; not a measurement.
{"formula": "Hf2Ni3AuAl2", "space_group": "P3m1", "property": "electric field gradients and quadrupole couplings", "method": {"name": "r²SCAN", "program": "our DFT code", "known_error": "These runs use's own PAW data, which differ from the ground state's."}, "notes": ["The gradients are for atoms at rest. Vzz is the tensor's principal value of largest size. A coupling is the size of eQVzz/h, for the isotope's tabulated quadrupole moment Q (Stone, IAEA, INDC(NDS)-0833, 2021). A site's number counts its element's sites in the structure's order.", "Spin–orbit coupling is left out, which can move the gradients at and beside Hf and Au. In our tests it moved some heavy elements' by next to nothing, and Bi's in Bi₂Se₃ by over half."], "values": {"sites": {"Hf1": {"Vzz_1e21_V_per_m2": -16.0, "asymmetry": 0.0, "isotope": "177Hf", "quadrupole_coupling_size_MHz": 1301, "highest_NQR_line_MHz": 279}, "Hf2": {"Vzz_1e21_V_per_m2": -18.0, "asymmetry": 0.0, "isotope": "177Hf", "quadrupole_coupling_size_MHz": 1463, "highest_NQR_line_MHz": 314}, "Ni1": {"Vzz_1e21_V_per_m2": -0.77, "asymmetry": 0.0, "isotope": "61Ni", "quadrupole_coupling_size_MHz": 3.0, "highest_NQR_line_MHz": 1.5}, "Ni2": {"Vzz_1e21_V_per_m2": -1.49, "asymmetry": 0.0, "isotope": "61Ni", "quadrupole_coupling_size_MHz": 5.82, "highest_NQR_line_MHz": 2.91}, "Ni3": {"Vzz_1e21_V_per_m2": -1.28, "asymmetry": 0.0, "isotope": "61Ni", "quadrupole_coupling_size_MHz": 5.01, "highest_NQR_line_MHz": 2.5}, "Au": {"Vzz_1e21_V_per_m2": -13.1, "asymmetry": 0.0, "Vzz_axis": "along c (along its bonds to Hf and Ni)", "isotope": "197Au", "quadrupole_coupling_size_MHz": 173, "highest_NQR_line_MHz": 86.5}, "Al1": {"Vzz_1e21_V_per_m2": 4.62, "asymmetry": 0.0, "isotope": "27Al", "quadrupole_coupling_size_MHz": 16.4, "highest_NQR_line_MHz": 4.91}, "Al2": {"Vzz_1e21_V_per_m2": 4.46, "asymmetry": 0.0, "isotope": "27Al", "quadrupole_coupling_size_MHz": 15.8, "highest_NQR_line_MHz": 4.74}}}, "structure": {"cell": {"a": 4.138, "c": 8.184}, "sites": [["Hf", "1a", 0, 0, 0], ["Hf", "1b", "1/3", "2/3", 0.4704], ["Ni", "1a", 0, 0, 0.3156], ["Ni", "1a", 0, 0, 0.6413], ["Ni", "1b", "1/3", "2/3", 0.1527], ["Au", "1b", "1/3", "2/3", 0.8206], ["Al", "1c", "2/3", "1/3", 0.2391], ["Al", "1c", "2/3", "1/3", 0.6974]], "relaxed_in": "r²SCAN", "starting_structure": "a calculated one from the Open Quantum Materials Database"}, "ground_state": {"method": "r²SCAN", "program": "our DFT code", "energy_above_hull_meV_per_atom": 2, "magnetic_order": "none"}, "notes_on_the_results": {"notes": ["By Löwdin's projections in our DFT code, Au's d orbitals hold 9.47 electrons, and dxy + dx²−y² − (dxz + dyz)/2 − dz² is +0.01, with z along the axis of Vzz. These counts move charge from anions to cations, so they compare only between sites with like neighbours, and to about 0.03 electron. A positive imbalance makes Vzz more positive, but uneven p orbitals, which aren't counted, often outweigh it.", "The gradient at Au is less sure than the known error says. Those of linear gold(I) were 11 to 38% too small, and those of square-planar gold(III) up to 1.9 mm/s off, most of all where the measured one is near zero.", "The gradient at Ni1, Ni2 and Ni3 is less sure than the known error says. In our repeats of gradients over 0.3 × 10²¹ V/m² that passed our other checks, our DFT code's and VASP's sizes differed by over a quarter at 17 of 48 sites of Ni, against 4% of the sites of most other elements.", "At Hf1, Hf2, Ni1, Ni2, Ni3, Al1 and Al2, a coarser mesh of k-points may change the gradient by up to a quarter, or by 0.04 × 10²¹ V/m² where it is small."]}, "run_times": {"this_property": ["Our DFT code, r²SCAN single point with electric field gradients (8 atoms, 4,000 k-points): 2.1 min on 4 vCPUs (Intel Xeon).", "Our DFT code, r²SCAN single point with electric field gradients on a coarser k-mesh as a check (8 atoms, 1,800 k-points): 98 s on 4 vCPUs (Intel Xeon).", "Our DFT code, r²SCAN single point (8 atoms, 882 k-points): 52 s on 4 vCPUs (AMD EPYC).", "Together these used 19 vCPU-minutes."]}}